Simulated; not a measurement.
{"formula": "BaCa2PbCl8", "space_group": "P2/m", "property": "electric field gradients and quadrupole couplings", "method": {"name": "r²SCAN+rVV10", "program": "dft", "known_error": "In our tests on 74 crystals, 83 quadrupole couplings of various elements lay typically 10% from the measured ones, and within 25% four times in five, though small ones can be far off."}, "notes": ["The gradients are for atoms at rest. Vzz is the tensor's principal value of largest size. A coupling is the size of eQVzz/h, for the isotope's tabulated quadrupole moment Q (Stone, IAEA, INDC(NDS)-0833, 2021). A site's number counts its element's sites in the structure's order.", "Spin–orbit coupling is left out, which can move the gradients at and beside Pb. In our tests it moved some heavy elements' by next to nothing, and Bi's in Bi₂Se₃ by over half.", "We haven't compared a gradient at Pb with measurement, so the known error doesn't cover it.", "The remaining notes are on the crystal's structure and ground state.", "Without spin–orbit coupling, the gap in r²SCAN+rVV10 of a halide of Tl or Pb is typically about 10% too narrow.", "With spin–orbit coupling a gap in r²SCAN+rVV10 is usually too narrow, so it needn't be nearer the real one than the gap without."], "caution": "Some of these results are doubtful; see the notes after them.", "values": {"sites": {"Ba": {"Vzz_1e21_V_per_m2": 3.96, "asymmetry": 0.25, "isotope": "137Ba", "quadrupole_coupling_size_MHz": 22.6, "highest_NQR_line_MHz": 11.4}, "Ca": {"Vzz_1e21_V_per_m2": 1.66, "asymmetry": 0.03, "isotope": "43Ca", "quadrupole_coupling_size_MHz": 1.63, "highest_NQR_line_MHz": 0.35}, "Pb": {"Vzz_1e21_V_per_m2": 7.07, "asymmetry": 0.12}, "Cl1": {"Vzz_1e21_V_per_m2": -3.25, "asymmetry": 0.85, "Vzz_axis": "at 79° to its shortest bond (to Ca)", "isotope": "35Cl", "quadrupole_coupling_size_MHz": 6.42, "highest_NQR_line_MHz": 3.57}, "Cl2": {"Vzz_1e21_V_per_m2": -6.09, "asymmetry": 0.6, "Vzz_axis": "at 81° to its shortest bond (to Ca)", "isotope": "35Cl", "quadrupole_coupling_size_MHz": 12.0, "highest_NQR_line_MHz": 6.36}, "Cl3": {"Vzz_1e21_V_per_m2": 5.49, "asymmetry": 0.68, "Vzz_axis": "at 34° to its shortest bond (to Ca)", "isotope": "35Cl", "quadrupole_coupling_size_MHz": 10.9, "highest_NQR_line_MHz": 5.83}}}, "structure": {"cell": {"a": 6.528, "b": 8.654, "c": 6.506, "beta": 90.71}, "sites": [["Ba", "1a", 0, 0, 0], ["Ca", "2l", 0.5, 0.2546, 0.5], ["Pb", "1b", 0, 0.5, 0], ["Cl", "2m", 0.2715, 0, 0.6227], ["Cl", "2n", 0.2662, 0.5, 0.6413], ["Cl", "4o", 0.2663, 0.2622, 0.1528]], "relaxed_in": "r²SCAN+rVV10", "starting_structure": "a calculated one from the Alexandria database"}, "ground_state": {"method": "r²SCAN+rVV10", "program": "dft", "energy_above_hull_meV_per_atom": 74, "magnetic_order": "none"}, "notes_on_the_results": {"notes": ["By Löwdin's projections, Cl1's p orbital along the axis of Vzz holds 1.89 electrons, and the two across it 1.83 each on average; Cl2's p orbital along the axis of Vzz holds 1.92 electrons, and the two across it 1.81 each on average; Cl3's p orbital along the axis of Vzz holds 1.77 electrons, and the two across it 1.87 each on average. These counts move charge from anions to cations, so they compare only between sites with like neighbours, and to about 0.03 electron. In our tests an imbalance of under 0.2 electron followed the gradient poorly.", "Where the asymmetry is near 1, Vzz's sign and axis say little."]}, "run_times": {"this_property": ["r²SCAN+rVV10 single point with electric field gradients (12 atoms, 96 k-points): 15 s on 16 vCPUs (Intel Xeon).", "r²SCAN+rVV10 single point (12 atoms, 96 k-points): 15 s on 16 vCPUs (Intel Xeon).", "Together these used 8.0 vCPU-minutes."]}}